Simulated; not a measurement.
{"formula": "SrMgF4", "space_group": "Cmc2_1", "property": "piezoelectric response", "method": {"name": "r²SCAN, from the Berry phases and stresses of strained cells, the Born charges and the vibrations at Γ, at 0 K", "program": "dft", "known_error": "In our tests of r²SCAN on three crystals like wurtzite, d₃₃ was 2 to 20% from the measured one, and a soft crystal's coefficients, or those whose electrons' and atoms' parts largely cancel, can be much further off."}, "notes": ["The coefficients are the independent ones of one domain, in Voigt's notation, with x along a and y in the plane of a and b. e is for a held strain, and d for a free crystal.", "The remaining notes are on the crystal's structure and ground state.", "The gap of a halide in r²SCAN is typically 25 to 35% too narrow, by our tests."], "caution": "Some of these results are doubtful; see the notes after them.", "structure": {"cell": {"a": 3.942, "b": 14.403, "c": 5.61}, "sites": [["Sr", "4a", 0, 0.1578, 0], ["Mg", "4a", 0, 0.4156, 0.0532], ["F", "4a", 0, 0.0844, 0.5743], ["F", "4a", 0, 0.2984, 0.2457], ["F", "4a", 0, 0.3384, 0.7684], ["F", "4a", 0, 0.4659, 0.3888]], "relaxed_in": "r²SCAN", "starting_structure": "a measured one from the Crystallography Open Database"}, "values": {"largest_longitudinal_e_C_per_m2": 0.88, "largest_longitudinal_d_pC_per_N": null, "largest_shear_d_pC_per_N": null, "size_of_hydrostatic_d_pC_per_N": 2.1, "largest_longitudinal_g_mV_m_per_N": 143, "largest_thickness_coupling_k2_percent": 6.6, "largest_shear_thickness_coupling_k2_percent": 35.3, "largest_clamped_film_e31f_C_per_m2": 1.74, "largest_harvesting_figure_GPa": 22.0, "e_C_per_m2": {"e15": 0.08, "e24": 1.25, "e31": 0.05, "e32": -0.05, "e33": -0.39}, "d_pC_per_N": null, "elastic_constants_GPa": {"C11": 178, "C12": 40.5, "C13": 70.5, "C22": 95.1, "C23": 44.2, "C33": 113, "C44": 19.8, "C55": 58.8, "C66": 34.7}}, "ground_state": {"method": "r²SCAN", "program": "dft", "energy_above_hull_meV_per_atom": 18, "magnetic_order": "none"}, "notes_on_the_results": {"notes": ["Strain coefficients, for a free crystal, as calculated but too unsure to count: d₁₅ = 1.4, d₂₄ = 63.2, d₃₁ = 2.1, d₃₂ = 1.0 and d₃₃ = −5.2 pC/N.", "The longitudinal e is largest in size along (x, y, z) = (0.00, 0.84, 0.54), at +0.88 C/m². Of that, +0.02 comes from the electrons with the atoms held, and +0.86 from the atoms' shifts, to which the vibration at 61 cm⁻¹ (51% Sr and 45% F, by kinetic energy) gives +1.02.", "A plate's most nearly longitudinal thickness vibration has a coupling k² of up to 6.6%, with the plate's normal along (x, y, z) = (0.00, 0.83, 0.56). Along it, the static permittivity with the cell held is 13.6, and the stiffness against stretching is 92 GPa. A shear thickness vibration's k² is up to 35.3%, with the normal along b. Its motion is along (x, y, z) = (0.00, 0.00, 1.00), with an e of 1.25 C/m² in size and a stiffness at zero field of 19.8 GPa. The static permittivity along that normal is 16.4.", "In a film that its substrate holds in the plane, the transverse coefficient e₃₁,f, which is the charge on its faces for a stretch in the plane, is up to 1.74 C/m² in size, with the film's normal along (x, y, z) = (0.00, 0.87, 0.49). With that normal, e₃₁,f is −1.74 C/m² for a stretch along (x, y, z) = (0.00, −0.49, 0.87), against −0.67 for one across that. Of the −1.74, −0.03 comes from the electrons with the atoms held, and −1.71 from the atoms' shifts, to which the vibration at 61 cm⁻¹ (51% Sr and 45% F, by kinetic energy) gives −1.75. The harvesting figure e₃₁,f²/ε is up to 22.0 GPa, with the normal along (x, y, z) = (0.00, 0.82, 0.57), where e₃₁,f is 1.69 C/m² in size and the film's relative permittivity is 14.7.", "The strain coefficients d are too unsure to count one by one, since together they would change by more than a quarter with C₁₁, C₂₂, … C₆₆ each 1 GPa stiffer and the vibrations stiffer by their likely error. Most of that change comes from the vibrations, the lowest of which is at 61 cm⁻¹. So stiffened, the largest longitudinal d would be 17.3 pC/N and the largest shear coefficient would be 46.2 pC/N. A plate's largest voltage coefficient g is less sensitive, and is 143 mV m/N in size, with the field along (x, y, z) = (0.00, 0.74, 0.67). The hydrostatic coefficient, which is the polarisation that an equal pressure on all sides gives, is less sensitive, and is 2.1 pC/N in size. For a field along the polar axis, in whichever sense gives the larger result, the least of the three principal strain coefficients is −2.1 pC/N.", "Those oversensitive figures came out as follows: the largest longitudinal d 23.8 pC/N and the largest shear coefficient 63.2 pC/N."]}, "run_times": {"this_property": ["r²SCAN DFPT Γ-point phonons, permittivity and Born charges with their ground state (12 atoms, 60 k-points, further k-points of its own for the field's response): 22 s on 16 vCPUs (AMD EPYC).", "r²SCAN single point with Berry-phase polarisation, 7 runs (12 atoms, 245 k-points): 31 to 48 s each on 4 vCPUs (AMD EPYC), summing to 5.1 min.", "Together these used 26 vCPU-minutes."]}}